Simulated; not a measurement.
{"formula": "Sc2AuC", "space_group": "P6_3/mmc", "property": "Mössbauer parameters", "of": {"nucleus": "197Au"}, "method": {"name": "r²SCAN", "program": "dft", "known_error": "Those of linear gold(I) were 11 to 38% too small, and those of square-planar gold(III) up to 1.9 mm/s off, most of all where the measured one is near zero. These runs use the DFT code's usual PAW data, as the ground state did."}, "notes": ["The hyperfine field rests on the calculated magnetic order, leaves out its orbital and dipolar parts, which can be as large, and isn't given as a value. It has hardly been tested at this nucleus, and may be several times off.", "Spin–orbit coupling is left out, which can move the gradients at and beside Au. In our tests it moved some heavy elements' by next to nothing, and Bi's in Bi₂Se₃ by over half.", "The gradients are those of the magnetic state, whose order, uneven filling of the orbitals or slight distortion can give a site a gradient or an asymmetry that the structure's symmetry forbids.", "The line was fitted to shifts from −1.47 to +2.45 mm/s, so one outside that range may be further off."], "caution": "The crystal's structure or ground state is in some doubt; see the notes after the results.", "structure": {"cell": {"a": 3.408, "c": 13.323}, "sites": [["Sc", "4f", "1/3", "2/3", 0.5901], ["Au", "2c", "1/3", "2/3", 0.25], ["C", "2a", 0, 0, 0]], "relaxed_in": "r²SCAN", "starting_structure": "a calculated one from the Open Quantum Materials Database"}, "values": {"sites": {"Au": {"isomer_shift_mm_per_s": null, "quadrupole_splitting_mm_per_s": 0.35, "Vzz_1e21_V_per_m2": 3.29, "asymmetry": 0, "Vzz_axis": "along c", "contact_hyperfine_field_T": null}}}, "ground_state": {"method": "r²SCAN", "program": "dft", "energy_above_hull_meV_per_atom": 31, "magnetic_order": "antiferromagnetic", "kind_of_order_is_decided_in_this_method": false}, "notes_on_the_results": {"notes": ["The parameters are for atoms at rest. Velocities are for the γ ray of 77.3 keV. The splitting has the sign of eQVzz, for the ground level's tabulated quadrupole moment Q of +547 mb (Stone, IAEA, INDC(NDS)-0833, 2021).", "At Au the isomer shift comes out as +7.61 mm/s.", "At Au the calculation gives a contact hyperfine field of size 19.4 T.", "By Löwdin's projections in the DFT code, Au's d orbitals hold 9.69 electrons, and dxy + dx²−y² − (dxz + dyz)/2 − dz² is +0.04, with z along the axis of Vzz. These counts move charge from anions to cations, so they compare only between sites with like neighbours, and to about 0.03 electron. A positive imbalance makes Vzz more positive, but uneven p orbitals, which aren't counted, often outweigh it.", "The isomer shift is against a source in Pt, from the density at the nucleus by a straight line that is fitted to the measured shifts of 12 sites. It misses those by nearly a fifth of their range, so the shift isn't given as a value.", "The remaining notes are on the crystal's structure and ground state.", "The magnetic order is undecided, since the lowest states are too close to rank with confidence. Only some starts reach its moments, and DFT often gives such a metal moments that the real one lacks, so this one's may not be real."]}, "run_times": {"this_property": ["r²SCAN single point with electric field gradients (8 atoms, 4,032 k-points, spin-polarised): 6.4 min on 4 vCPUs (Intel Xeon).", "r²SCAN single point with electric field gradients on a coarser k-mesh as a check (8 atoms, 1,805 k-points, spin-polarised): 1.8 min on 4 vCPUs (Intel Xeon).", "r²SCAN single point (8 atoms, 900 k-points, spin-polarised): 1.8 min on 4 vCPUs (AMD EPYC).", "Together these used 40 vCPU-minutes."]}}